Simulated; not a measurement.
{"formula": "AgGaO2", "space_group": "R-3m", "property": "the elastic constants, and the bulk, shear and Young's moduli", "method": {"name": "small strains, starting from the crystal as relaxed in SCAN", "program": "VASP 6.6.1", "run_in": "SCAN", "as_run": ["VASP strained the relaxed crystal, in SCAN."], "in_general": "The cell is strained slightly along each independent direction, its atoms are relaxed, and the elastic constants are read from the stresses, in the ground state's own method and magnetic order. The moduli are Hill's means for a dense polycrystal at 0 K. They say how a perfect crystal gives at first, and nothing of when it yields or breaks. Our DFT code, VASP or ABINIT gives the forces and stresses, and our own scripts fit the constants to them. Outside our DFT code they also relax the atoms, and they correct VASP's stress for its cutoff."}, "notes": ["VASP strained the relaxed crystal, in SCAN."], "caution": "Some of these results are doubtful; see the notes after them.", "values": {"bulk_modulus_in_GPa": 161, "shear_modulus_in_GPa": 52, "Young's_modulus_in_GPa": 140}, "structure": {"cell": {"a": 2.985, "c": 18.577}, "sites": [["Ag", "3a", 0, 0, 0], ["Ga", "3b", 0, 0, 0.5], ["O", "6c", 0, 0, 0.1127]], "relaxed_in": "SCAN", "starting_structure": "a calculated one from the Open Quantum Materials Database"}, "notes_on_the_results": {"notes": ["Elastic constants in GPa (atoms relaxed under strains of about 1%, x along a and y in the plane of a and b): C₁₁ = 264, C₁₂ = 87.3, C₁₃ = 81.7, C₃₃ = 460, C₄₄ = 15.1, C₁₄ = 4.3.", "A polycrystal, by Hill's mean: bulk modulus 161 GPa, shear modulus 51.7 GPa, Young's modulus 140 GPa, Poisson's ratio 0.36. The crystal is so anisotropic that the mean is only a rough guide, since Reuss's and Voigt's bounds put the shear modulus between 30.5 and 72.9 GPa."]}, "run_times": {"this_calculation": ["The learned potential PET-OMat, finite-difference Hessian to precondition DFT's relaxation, 4 runs (4 atoms): 11 to 19 s each on 4 vCPUs (AMD EPYC), summing to 61 s.", "VASP, SCAN relaxation in a fixed cell for the elastic constants, 4 runs (4 atoms, 400 k-points): from 3.7 min to 20 min (both of those: 3 steps) on 16 vCPUs, summing to 42 min.", "Together these used 11 vCPU-hours."]}}